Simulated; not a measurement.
{"formula": "MgCoGa3", "space_group": "Pnma", "property": "Bader charges", "method": {"name": "r²SCAN, with Bader's analysis of the density", "program": "our DFT code", "known_error": "In our tests on over 100 crystals, our DFT code's and VASP's mean charges of an element differed by 0.01 e in the median, and by about 0.3 e at most, in perchlorates, where our DFT code's match a calculation with all the electrons."}, "notes": ["Sites are numbered by element in the order of the structure's list, and are given only where an element's atoms differ by 0.05 e or more.", "A Bader charge is not an oxidation state: in a salt it's usually smaller, and in an alloy it also counts how the atoms share the space.", "Our own script averages the atoms' charges, and gives any maximum of the density on a bond between two like atoms of a non-metal or metalloid to those atoms.", "Electrons between the atoms, as in an electride, count as an atom's unless the density has a maximum there.", "The remaining notes are on the crystal's structure and ground state.", "r²SCAN puts the magnetic metals Cr, Fe and Co too low in energy beside many of their compounds, so one that has been made can seem unstable, most of all where that element is among its competing phases."], "caution": "The crystal's structure or ground state is in some doubt; see the notes after the results.", "values": {"mean_charges_e": {"Mg": 1.55, "Co": -0.84, "Ga": -0.24}, "charges_of_unlike_sites_e": {"Ga1": -0.06, "Ga2": -0.3, "Ga3": -0.36}, "mean_basin_volumes_Å3": {"Mg": 7.1, "Co": 15.7, "Ga": 18.9}}, "structure": {"cell": {"a": 8.084, "b": 3.827, "c": 10.27}, "sites": [["Mg", "4c", 0.1805, 0.25, 0.0102], ["Co", "4c", 0.1376, 0.25, 0.6439], ["Ga", "4c", 0.0472, 0.25, 0.4194], ["Ga", "4c", 0.334, 0.25, 0.2865], ["Ga", "4c", 0.4158, 0.25, 0.7081]], "relaxed_in": "r²SCAN", "starting_structure": "a calculated one from the Alexandria database"}, "ground_state": {"method": "r²SCAN", "program": "our DFT code", "energy_above_hull_meV_per_atom": 85, "magnetic_order": "none"}, "notes_on_the_results": {"notes": ["The remaining notes are on the crystal's structure and ground state.", "Started from a learned potential's guess instead, DFT relaxes the crystal into another form, with space group Pnma and 15.81 Å³ per atom, which is 4 meV per atom lower."]}, "run_times": {"this_property": ["Our DFT code, r²SCAN single point with Bader charges (20 atoms, 300 k-points): 60 s on 16 vCPUs (Intel Xeon)."]}}